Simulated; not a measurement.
{"formula": "HgCd3Te4", "space_group": "I-42m", "property": "point defect", "of": {"defect": "Hg on Cd's site", "site": ["Cd", "2b", 0, 0, 0.5]}, "method": {"name": "HSE06 supercell at one k-point, with the atoms held where r²SCAN+rVV10 left them after a search in PBEsol, and corrected for its size", "program": "VASP 6.6.1, with our DFT code for the band gap and the permittivities, and pydefect 0.10.1 for the correction", "known_error": "This sort of defect wasn't checked systematically, but donors' levels deeper than 0.1 eV were 0.3 eV from measured ones on average, and anion vacancies' 0.5 eV."}, "notes": ["An electron that might trap itself beside it wasn't sought. Only the nearest neighbours are listed, so longer bonds may be left out.", "The remaining notes are on the crystal's structure and ground state.", "Without spin–orbit coupling, a narrow gap in r²SCAN+rVV10 of a compound of Sb, Te, Hg or Tl can be too wide as well as too narrow.", "With spin–orbit coupling a gap in r²SCAN+rVV10 is usually too narrow, so it needn't be nearer the real one than the gap without."], "caution": "Some of these results are doubtful; see the notes after them.", "values": {"host_band_gap_eV": 1.15, "stable_charges": [0], "transition_levels": []}, "structure": {"cell": {"a": 6.518, "c": 13.042}, "sites": [["Hg", "2a", 0, 0, 0], ["Cd", "2b", 0, 0, 0.5], ["Cd", "4d", 0, 0.5, 0.25], ["Te", "8i", 0.2494, 0.2494, 0.3747]], "relaxed_in": "r²SCAN+rVV10", "starting_structure": "a calculated one from the Alexandria database"}, "ground_state": {"method": "r²SCAN+rVV10", "program": "our DFT code", "energy_above_hull_meV_per_atom": 3, "magnetic_order": "none"}, "notes_on_the_results": {"notes": ["Charges from +2 to −2 were calculated, in a supercell of 48 atoms whose images lie 12.2 Å apart. There, at one mean-value k-point, away from Γ, VASP relaxed 15 defect structures with PBEsol, and then, with r²SCAN+rVV10, the best at each charge that the defect held. A relaxation stops, often at its first step in the second functional, once it is predicted to gain under 4 meV more in the first or 8 meV in the second, and that gain is counted. One that runs out of steps may have up to 50 meV left. The size correction (after Kumagai and Oba) uses a static permittivity of 12.9. Of two sites it is on the one that is lowest at a charge of 0, by 0.00 eV in PBEsol. Its other charges were started only there, and on another site its levels may differ.", "VASP then ran HSE06 on two of the defect's structures and on the perfect cell, with the atoms held. Those are the states that were stable in r²SCAN or might become so, and the hybrid hasn't tested any other charge. The valence-band top is the perfect cell's highest level, moved by r²SCAN's step from its k-point to the true top, and the gap of 1.1 eV is HSE06's by our DFT code. These values leave out spin–orbit coupling, which narrows the ground state's gap by 0.25 eV.", "The defect is neutral at every Fermi level, with no level found in the gap. No positive state was found to be stable in the gap (though the crossing (+1/0) lies only 0.32 eV inside the valence band). No negative state was found to be stable in the gap.", "Counting from the valence-band top, the study from r²SCAN+rVV10's energies, in the same gap, has no level in the gap.", "At a charge of 0, it has 4 Te at 2.83 Å, where Cd had 4 Te at 2.82 Å.", "Another form of this crystal is 1 meV per atom lower, so this one may be unstable to a distortion that this supercell can't hold."]}, "run_times": {"this_property": ["Our DFT code, r²SCAN single point, 2 runs (8 atoms): 5 s (32 k-points) and 15 s (147 k-points) on 4 vCPUs (Intel Xeon 6975P-C).", "Our DFT code, r²SCAN single point with band energies, 3 runs (8 atoms, 75 k-points): from 7 s (bands at 4 k-points) to 22 s (bands at 61 k-points) on 4 vCPUs (AMD EPYC), summing to 49 s.", "Our DFT code, HSE06 single point (8 atoms, 75 k-points): 80 s on 16 vCPUs (Intel Xeon).", "Our DFT code, r²SCAN DFPT Γ-point phonons, permittivity and Born charges with their ground state (8 atoms, 147 k-points, further k-points of its own for the field's response): 69 s on 16 vCPUs (AMD EPYC).", "pydefect, finite-size charge corrections, 15 runs: 2 to 3 s each on 4 vCPUs, summing to 32 s.", "Its runs, timed or not, include those on the perfect crystal, and the semilocal search for the defect's structures."]}}